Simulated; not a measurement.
{"formula": "Mg2TiRh4Ga", "space_group": "P4/mmm", "property": "optical response and colour of a metal", "method": {"name": "r²SCAN", "program": "dft", "known_error": "In our tests on 21 metals, its reflectance near 633 nm missed the measured one by 4 percentage points in the median, but by 19 to 28 in copper, TiN and AuAl₂, and in an earlier test by 38 in VN."}, "notes": ["The spectrum is that of independent particles, without local fields or spin–orbit coupling. The free electrons' damping isn't calculated, but taken as 0.1 eV. The transitions between bands are smeared by 0.1 eV, and their lifetimes, which would smooth peaks and dips, are left out.", "A reflectance is a flat surface's at normal incidence, and the colour is that of its mirror reflection in daylight. They and ε are means over polarisations. The film is free-standing and has that mean ε, and the sunlight is AM1.5G. The sphere is far smaller than the wavelength, and a value for a range is a mean over photon energy. The dip is the lowest clear local minimum from 390 to 750 nm, and its place is only rough.", "The lowest plasmon is taken as the first energy at which ε₁ rises through zero with an ε₂ under 2, or under 5 if that zero is sharp. The strongest peak of energy loss can lie far higher. Over 8 eV ε₁ often grazes zero, so the plasmon can be many eV wide, and another zero could have counted. Its energy hasn't been tested against measurement."], "structure": {"cell": {"a": 4.302, "c": 6.122}, "sites": [["Mg", "1a", 0, 0, 0], ["Mg", "1d", 0.5, 0.5, 0.5], ["Ti", "1b", 0, 0, 0.5], ["Rh", "4i", 0, 0.5, 0.2487], ["Ga", "1c", 0.5, 0.5, 0]], "relaxed_in": "r²SCAN", "starting_structure": "a calculated one from the Open Quantum Materials Database"}, "values": {"unscreened_plasma_energy_of_free_electrons_eV": 4.11, "least_unscreened_plasma_energy_over_polarisations_eV": 3.95, "polarisation_of_plasmon_and_onset": "along c", "lowest_plasmon_eV": 16.85, "interband_onset_eV": null, "reflectance_percent": {"450 nm": 53, "550 nm": 50, "633 nm": 51, "650 nm": 51}, "permittivity_at_633_nm": {"ε1": 4.2, "ε2": 20}, "dip_in_reflectance": {"wavelength_nm": 570, "reflectance_percent": 50}, "interband_ε2": {"0.5 eV": 38, "0.75 eV": 33, "1 eV": 29, "1.25 eV": 27, "1.5 eV": 22, "2 eV": 20, "3 eV": 17, "5 eV": 9.0}, "colour_CIELAB": {"L*": 77, "a*": 0, "b*": -2, "C*": 2}, "sunlight_absorbed_by_an_opaque_piece_percent": 45, "daylight_through_a_10_nm_film_percent": 22, "width_of_hyperbolic_range_eV": 0.0, "absorption_of_a_small_sphere_in_water_um2_per_um3": {"400 to 700 nm": 12, "700 to 1350 nm": 5.4}, "mean_interband_ε2_from_800_to_2500_nm": 29}, "ground_state": {"method": "r²SCAN", "program": "dft", "energy_above_hull_meV_per_atom": 0, "magnetic_order": "none"}, "notes_on_the_results": {"notes": ["The free electrons' plasma energy is 4.11 eV (3.9 across c and 4.4 along c). The plasmon is given for light polarised along c, where the crystal conducts best. That polarisation's ε₁ first rises through zero at 1.06 eV, but with an ε₂ of 23 that is too damped to count as a plasmon. The lowest zero that is sharp, or has little loss, is the plasmon at 16.85 eV.", "For light polarised along c, the ε₂ of the transitions between bands is already over 1 at 0.3 eV, the lowest energy that is looked at, so no onset is given. A clear window, in which it stays under 1 just above the plasmon, is looked for only where the plasmon lies under 5 eV.", "At 633 nm, depending on the polarisation, it reflects 54% across c and 45% along c, a contrast of 8 points by the unrounded values.", "The absorption of a small sphere of it in water has no strong, clear peak between 0.5 and 5 eV, but rises to 59 μm² per μm³ by 5 eV. The sphere's plasmon needs ε₁ near −3.5 and a small ε₂.", "From 2.56 eV to 3.01 eV, ε₁ is negative for one polarisation and positive for another, and that is the widest of several such stretches. But to count as hyperbolic it has to be larger in size than ε₂ in both, and no such range is 0.05 eV wide. Within that stretch it comes nearest at 2.64 eV, where ε is 1.5 + 20i across c and −1.8 + 23i along c."]}, "run_times": {"this_property": ["r²SCAN single point with independent-particle optics (8 atoms, 490 k-points, 61 empty bands): 27 min on 4 vCPUs (AMD EPYC)."]}}